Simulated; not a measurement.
{"material": "amorphous BaO on GaP", "family": "amorphous insulators on silicon, germanium and other cubic channels", "design": {"channel": "GaP", "host": "Ba", "guest": null, "share": 0.5, "nitrogen": 0}, "what": "one periodic stack of amorphous BaO and GaP(001), with two interfaces", "formula": "Ba51Ga48O63P40", "method": "A stack is periodic, with two abrupt interfaces on GaP(001), and has no native oxide, interlayer, hydrogen or fixed charge. Both of the channel's faces end in Ga. The insulator has just enough extra anions to take the electrons of the faces' cut bonds. The insulator was melted and quenched between the faces by the learned potential PET-MAD, with every mass set to 25 u, under restraints that keep the channel whole, its back bonds free of anions, the anions apart and the film unpolarised. Then r²SCAN relaxed it for up to about eight steps at one k-point, with the channel's inner planes held, and lined up the two sides by the potentials at their atoms. The insulator's edges are medians over 6 cells of the glass alone, which PET-MAD quenched and r²SCAN relaxed. They are from PBE0 with 1/ε∞ of exact exchange, in one snapshot of PET-MAD's zero-point and 300 K vibrations. The channel's edges are HSE06's at r²SCAN's lattice, with the valence edge raised as spin–orbit coupling raises r²SCAN's. The code is our DFT code, but for the channel's lattice and spin–orbit shift and the glass's ε∞, which are VASP's.", "check_against_measurements": {"summary": "This method failed its check, against internal photoemission from one group on 12 channels and photoemission from seven groups on silicon. Between channels, a change in the insulator's conduction edge over the channel's valence edge was 0.68 eV off (root mean square), where 0.5 was allowed and predicting no change gives 0.70. A change of insulator was 0.69 eV off for electrons, against 0.64, and 0.87 for holes, against 0.92. Without silica, both were about twice as far off as predicting no change. Against internal photoemission, the conduction edges of insulators other than silica lay 0.5 eV too low on silicon, on average, and 0.5 eV too high on germanium. Barriers for holes were 0.7 eV too high on average, and Al₂O₃'s and HfO₂'s on silicon 0.9 to 2.3 eV too high. Nine of the alloy channels weren't compared, SiGe among them. The channel's gap, which the barrier for electrons subtracts, is unchecked, as are the density, the permittivity and the bonds.", "properties": {}}, "caveats": ["The potential feels no long-range field, and it sets where the ions near the interface end up, and so the interface's dipole. Melting eight pairs again in r²SCAN moved their mean barriers by up to 0.7 eV, and the standard errors leave that out.", "A stack has a gap if r²SCAN gives it over 0.3 eV at its one k-point. The others are averaged in, and the mean is unsound if they are the majority.", "By our own rule, a cell is partly crystallised if its cations' strongest Bragg peak is over half a perfect crystal's. Glassy ones have 0.15 to 0.4 of it, and some lie between.", "The hybrid's gaps of these glasses can miss those of real films by about 2 eV either way. Silica's is 9.9 eV against a measured 8.9 (Afanas'ev and Stesmans, 2000)."], "this_stack": {"electron_barrier_ev": 0.137, "hole_barrier_ev": 1.322, "r2scan_gap_at_one_k_point_ev": 1.219}, "mean_of_all_stacks": {"electron_barrier_ev": 0.164, "hole_barrier_ev": 1.295, "percent_with_a_gap": 100.0}, "partly_crystallised": false, "strongest_bragg_peak_of_the_cations": 0.325, "mean_atom_of_the_channel_faces": {"bonds_to_insulator_anions": 2.0, "bonds_to_insulator_cations": 0.0, "bonds_along_the_face": 0.0, "share_with_under_four_bonds": 0.062}, "largest_force_left_ev_angstrom": 0.124, "quench_ps": 14.1, "structure_from_learned_potential": {"lattice_angstrom": [[10.9, 0.0, 0.0], [0.0, 10.9, 0.0], [0.0, 0.0, 39.031]], "sites_fractional": [["Ga", 0.0023, 0.0018, 0.3425], ["Ga", 0.2225, 0.2158, 0.354], ["Ga", 0.9765, 0.4957, 0.3525], ["Ga", 0.2758, 0.7632, 0.3473], ["Ga", 0.4831, 0.997, 0.3525], ["Ga", 0.7771, 0.2567, 0.3523], ["Ga", 0.5076, 0.5081, 0.3449], ["Ga", 0.7745, 0.7831, 0.3501], ["P", 0.1244, 0.3774, 0.3194], ["P", 0.3707, 0.1284, 0.3163], ["P", 0.1301, 0.8673, 0.3131], ["P", 0.3815, 0.6272, 0.312], ["P", 0.6289, 0.3671, 0.3166], ["P", 0.8756, 0.1314, 0.3119], ["P", 0.626, 0.8859, 0.3164], ["P", 0.8718, 0.631, 0.3158], ["Ga", 0.0053, 0.2572, 0.2797], ["Ga", 0.2523, 0.0008, 0.2796], ["Ga", 0.9995, 0.7475, 0.2791], ["Ga", 0.2468, 0.4957, 0.2803], ["Ga", 0.4974, 0.249, 0.28], ["Ga", 0.7491, 0.0028, 0.2791], ["Ga", 0.5086, 0.7575, 0.279], ["Ga", 0.7503, 0.5016, 0.2801], ["P", 0.125, 0.125, 0.2444], ["P", 0.375, 0.375, 0.2444], ["P", 0.125, 0.625, 0.2444], ["P", 0.375, 0.875, 0.2444], ["P", 0.625, 0.125, 0.2444], ["P", 0.875, 0.375, 0.2444], ["P", 0.625, 0.625, 0.2444], ["P", 0.875, 0.875, 0.2444], ["Ga", 0.0, 0.0, 0.2095], ["Ga", 0.25, 0.25, 0.2095], ["Ga", 0.0, 0.5, 0.2095], ["Ga", 0.25, 0.75, 0.2095], ["Ga", 0.5, 0.0, 0.2095], ["Ga", 0.75, 0.25, 0.2095], ["Ga", 0.5, 0.5, 0.2095], ["Ga", 0.75, 0.75, 0.2095], ["P", 0.125, 0.375, 0.1745], ["P", 0.375, 0.125, 0.1745], ["P", 0.125, 0.875, 0.1745], ["P", 0.375, 0.625, 0.1745], ["P", 0.625, 0.375, 0.1745], ["P", 0.875, 0.125, 0.1745], ["P", 0.625, 0.875, 0.1745], ["P", 0.875, 0.625, 0.1745], ["Ga", 0.0, 0.25, 0.1396], ["Ga", 0.25, 0.0, 0.1396], ["Ga", 0.0, 0.75, 0.1396], ["Ga", 0.25, 0.5, 0.1396], ["Ga", 0.5, 0.25, 0.1396], ["Ga", 0.75, 0.0, 0.1396], ["Ga", 0.5, 0.75, 0.1396], ["Ga", 0.75, 0.5, 0.1396], ["P", 0.125, 0.125, 0.1047], ["P", 0.375, 0.375, 0.1047], ["P", 0.125, 0.625, 0.1047], ["P", 0.375, 0.875, 0.1047], ["P", 0.625, 0.125, 0.1047], ["P", 0.875, 0.375, 0.1047], ["P", 0.625, 0.625, 0.1047], ["P", 0.875, 0.875, 0.1047], ["Ga", 1.0, 0.0052, 0.0701], ["Ga", 0.2508, 0.2547, 0.0668], ["Ga", 0.0034, 0.4987, 0.0701], ["Ga", 0.2537, 0.7489, 0.0695], ["Ga", 0.5007, 0.9975, 0.0694], ["Ga", 0.7518, 0.2472, 0.0704], ["Ga", 0.4955, 0.4976, 0.0684], ["Ga", 0.7488, 0.7505, 0.0717], ["P", 0.1242, 0.3891, 0.0302], ["P", 0.3846, 0.1233, 0.0319], ["P", 0.1263, 0.8784, 0.0371], ["P", 0.3765, 0.6299, 0.0308], ["P", 0.6223, 0.3631, 0.0357], ["P", 0.8807, 0.1323, 0.0345], ["P", 0.6257, 0.867, 0.0351], ["P", 0.8756, 0.6281, 0.039], ["Ga", 0.9897, 0.2659, 0.9948], ["Ga", 0.2337, 0.0112, 0.0016], ["Ga", 0.9876, 0.764, 0.0058], ["Ga", 0.2152, 0.5537, 0.9957], ["Ga", 0.5479, 0.2082, 0.9974], ["Ga", 0.7649, 0.9871, 0.0056], ["Ga", 0.5351, 0.7242, 0.9971], ["Ga", 0.7545, 0.4955, 0.008], ["Ba", 0.8505, 0.8206, 0.7523], ["Ba", 0.8425, 0.1519, 0.7844], ["Ba", 0.9575, 0.8747, 0.4931], ["O", 0.0561, 0.3914, 0.6334], ["Ba", 0.7518, 0.2734, 0.934], ["O", 0.8572, 0.3983, 0.9819], ["Ba", 0.2723, 0.7549, 0.5119], ["Ba", 0.1443, 0.0473, 0.7446], ["O", 0.7077, 0.7464, 0.392], ["O", 0.3704, 0.8829, 0.3672], ["O", 0.1887, 0.281, 0.7337], ["O", 0.0098, 0.9006, 0.7088], ["Ba", 0.829, 0.5173, 0.8523], ["O", 0.2783, 0.2673, 0.3956], ["Ba", 0.6746, 0.5322, 0.7729], ["O", 0.0921, 0.6662, 0.5461], ["O", 0.1517, 0.9635, 0.5331], ["Ba", 0.5287, 0.9606, 0.7412], ["Ba", 0.0112, 0.505, 0.9355], ["O", 0.0046, 0.5612, 0.3953], ["O", 0.0941, 0.9394, 0.8873], ["O", 0.3383, 0.244, 0.6326], ["Ba", 0.1286, 0.1991, 0.6059], ["Ba", 0.5146, 0.9774, 0.9286], ["O", 0.4144, 0.1847, 0.4742], ["O", 0.1393, 0.6801, 0.4644], ["Ba", 0.2622, 0.2527, 0.9547], ["Ba", 0.4839, 0.089, 0.6492], ["O", 0.87, 0.3812, 0.3701], ["O", 0.7791, 0.9879, 0.5192], ["O", 0.4785, 0.6059, 0.5433], ["Ba", 0.7635, 0.7308, 0.9305], ["Ba", 0.639, 0.1763, 0.4906], ["O", 0.9259, 0.0594, 0.6112], ["O", 0.663, 0.0918, 0.9791], ["O", 0.894, 0.8979, 0.3664], ["Ba", 0.8539, 0.6761, 0.6665], ["Ba", 0.6177, 0.8131, 0.5119], ["O", 0.5142, 0.5146, 0.3904], ["O", 0.7861, 0.5475, 0.7183], ["O", 0.5142, 0.1673, 0.7094], ["Ba", 0.0117, 0.0199, 0.9413], ["O", 0.1202, 0.1354, 0.993], ["O", 0.0497, 0.7271, 0.6285], ["O", 0.6493, 0.2408, 0.6326], ["O", 0.5301, 0.9431, 0.5766], ["O", 0.5222, 0.042, 0.3965], ["Ba", 0.919, 0.8639, 0.8516], ["Ba", 0.5272, 0.284, 0.4104], ["O", 0.7186, 0.9136, 0.8924], ["Ba", 0.2363, 0.0186, 0.8373], ["O", 0.7911, 0.6691, 0.4838], ["Ba", 0.3957, 0.2666, 0.7571], ["Ba", 0.9947, 0.2255, 0.4177], ["Ba", 0.005, 0.8624, 0.5799], ["O", 0.7406, 0.69, 0.8197], ["Ba", 0.3359, 0.3722, 0.5041], ["Ba", 0.9808, 0.4097, 0.7377], ["Ba", 0.8391, 0.3896, 0.6079], ["O", 0.3933, 0.9007, 0.8753], ["Ba", 0.5963, 0.8675, 0.8369], ["Ba", 0.8598, 0.0329, 0.6755], ["O", 0.8746, 0.8717, 0.9818], ["Ba", 0.3673, 0.0704, 0.5396], ["O", 0.5027, 0.2719, 0.9554], ["Ba", 0.6738, 0.4777, 0.5198], ["Ba", 0.1808, 0.7714, 0.6803], ["O", 0.9474, 0.6622, 0.8922], ["Ba", 0.2436, 0.4036, 0.6784], ["Ba", 0.503, 0.5112, 0.9377], ["O", 0.1053, 0.0988, 0.3694], ["O", 0.6945, 0.573, 0.6269], ["Ba", 0.7478, 0.975, 0.4151], ["O", 0.1406, 0.5858, 0.717], ["O", 0.7464, 0.1896, 0.3941], ["O", 0.8538, 0.2079, 0.7204], ["O", 0.8361, 0.3897, 0.7942], ["O", 0.712, 0.8471, 0.6985], ["O", 0.2555, 0.4903, 0.953], ["Ba", 0.5372, 0.6464, 0.6887], ["O", 0.0006, 0.2582, 0.9453], ["O", 0.9644, 0.0209, 0.4457], ["Ba", 0.4751, 0.7476, 0.4129], ["O", 0.093, 0.6668, 0.9789], ["O", 0.7049, 0.9671, 0.7859], ["O", 0.6516, 0.3839, 0.4621], ["O", 0.547, 0.2682, 0.5435], ["Ba", 0.3215, 0.0407, 0.4339], ["Ba", 0.2439, 0.7945, 0.9151], ["O", 0.0256, 0.9977, 0.7992], ["O", 0.866, 0.3457, 0.5447], ["Ba", 0.6766, 0.3259, 0.6948], ["O", 0.4498, 0.8684, 0.4709], ["O", 0.6493, 0.6002, 0.9839], ["O", 0.3483, 0.0487, 0.7811], ["O", 0.2502, 0.6879, 0.3882], ["O", 0.7067, 0.4734, 0.908], ["O", 0.3709, 0.5928, 0.6394], ["Ba", 0.5222, 0.7119, 0.5986], ["Ba", 0.0257, 0.1985, 0.5156], ["Ba", 0.7207, 0.0947, 0.5764], ["Ba", 0.7647, 0.5404, 0.4216], ["Ba", 0.0576, 0.7829, 0.4094], ["Ba", 0.2092, 0.4881, 0.4186], ["O", 0.4982, 0.7609, 0.9524], ["O", 0.103, 0.3498, 0.4705], ["Ba", 0.2985, 0.628, 0.7582], ["Ba", 0.4858, 0.3809, 0.5998], ["Ba", 0.993, 0.5407, 0.5007], ["O", 0.3836, 0.7822, 0.7207], ["Ba", 0.1681, 0.5617, 0.5993], ["O", 0.4702, 0.4916, 0.7367], ["O", 0.2702, 0.9808, 0.9563], ["O", 0.2221, 0.2667, 0.5484]]}, "structure_after_r2scan": {"lattice_angstrom": [[10.9, 0.0, 0.0], [0.0, 10.9, 0.0], [0.0, 0.0, 39.031]], "sites_fractional": [["Ga", 0.9999, 0.0021, 0.3426], ["Ga", 0.2186, 0.2167, 0.3531], ["Ga", 0.9746, 0.4922, 0.3528], ["Ga", 0.2698, 0.7602, 0.347], ["Ga", 0.4793, 0.9955, 0.3521], ["Ga", 0.7724, 0.255, 0.3509], ["Ga", 0.5064, 0.5062, 0.3462], ["Ga", 0.7737, 0.7825, 0.3507], ["P", 0.1217, 0.3771, 0.3186], ["P", 0.3684, 0.1277, 0.3156], ["P", 0.127, 0.8673, 0.3127], ["P", 0.3805, 0.6254, 0.3122], ["P", 0.6259, 0.3671, 0.316], ["P", 0.8743, 0.1305, 0.311], ["P", 0.6249, 0.8847, 0.3164], ["P", 0.8714, 0.6305, 0.316], ["Ga", 0.0043, 0.2565, 0.2795], ["Ga", 0.2509, 0.9992, 0.2796], ["Ga", 0.998, 0.7467, 0.2791], ["Ga", 0.2467, 0.4949, 0.2804], ["Ga", 0.4959, 0.2482, 0.28], ["Ga", 0.748, 0.001, 0.2791], ["Ga", 0.5075, 0.756, 0.2794], ["Ga", 0.7494, 0.501, 0.2805], ["P", 0.125, 0.125, 0.2444], ["P", 0.375, 0.375, 0.2444], ["P", 0.125, 0.625, 0.2444], ["P", 0.375, 0.875, 0.2444], ["P", 0.625, 0.125, 0.2444], ["P", 0.875, 0.375, 0.2444], ["P", 0.625, 0.625, 0.2444], ["P", 0.875, 0.875, 0.2444], ["Ga", 0.0, 0.0, 0.2095], ["Ga", 0.25, 0.25, 0.2095], ["Ga", 0.0, 0.5, 0.2095], ["Ga", 0.25, 0.75, 0.2095], ["Ga", 0.5, 0.0, 0.2095], ["Ga", 0.75, 0.25, 0.2095], ["Ga", 0.5, 0.5, 0.2095], ["Ga", 0.75, 0.75, 0.2095], ["P", 0.125, 0.375, 0.1745], ["P", 0.375, 0.125, 0.1745], ["P", 0.125, 0.875, 0.1745], ["P", 0.375, 0.625, 0.1745], ["P", 0.625, 0.375, 0.1745], ["P", 0.875, 0.125, 0.1745], ["P", 0.625, 0.875, 0.1745], ["P", 0.875, 0.625, 0.1745], ["Ga", 0.0, 0.25, 0.1396], ["Ga", 0.25, 0.0, 0.1396], ["Ga", 0.0, 0.75, 0.1396], ["Ga", 0.25, 0.5, 0.1396], ["Ga", 0.5, 0.25, 0.1396], ["Ga", 0.75, 0.0, 0.1396], ["Ga", 0.5, 0.75, 0.1396], ["Ga", 0.75, 0.5, 0.1396], ["P", 0.125, 0.125, 0.1047], ["P", 0.375, 0.375, 0.1047], ["P", 0.125, 0.625, 0.1047], ["P", 0.375, 0.875, 0.1047], ["P", 0.625, 0.125, 0.1047], ["P", 0.875, 0.375, 0.1047], ["P", 0.625, 0.625, 0.1047], ["P", 0.875, 0.875, 0.1047], ["Ga", 0.0001, 0.0048, 0.07], ["Ga", 0.2504, 0.2546, 0.0667], ["Ga", 0.0029, 0.4987, 0.0702], ["Ga", 0.2534, 0.7483, 0.0695], ["Ga", 0.5005, 0.9975, 0.0696], ["Ga", 0.7512, 0.247, 0.0702], ["Ga", 0.4951, 0.4964, 0.0683], ["Ga", 0.7482, 0.7505, 0.0717], ["P", 0.1213, 0.387, 0.0302], ["P", 0.3832, 0.1216, 0.0323], ["P", 0.1249, 0.8763, 0.0367], ["P", 0.374, 0.627, 0.0308], ["P", 0.6197, 0.3603, 0.0352], ["P", 0.8789, 0.1302, 0.034], ["P", 0.6238, 0.8658, 0.0351], ["P", 0.8738, 0.6267, 0.0389], ["Ga", 0.989, 0.2624, 0.9945], ["Ga", 0.233, 0.0102, 0.0015], ["Ga", 0.9854, 0.7616, 0.0051], ["Ga", 0.2119, 0.5492, 0.9954], ["Ga", 0.5444, 0.2028, 0.9967], ["Ga", 0.763, 0.9837, 0.0047], ["Ga", 0.5322, 0.7218, 0.9973], ["Ga", 0.7521, 0.4938, 0.0077], ["Ba", 0.8316, 0.7891, 0.7575], ["Ba", 0.8347, 0.1156, 0.7846], ["Ba", 0.9501, 0.8767, 0.4945], ["O", 0.0371, 0.3356, 0.6385], ["Ba", 0.7467, 0.2715, 0.9349], ["O", 0.8545, 0.3983, 0.9811], ["Ba", 0.2641, 0.7569, 0.5125], ["Ba", 0.1402, 0.9767, 0.7438], ["O", 0.7109, 0.7439, 0.3927], ["O", 0.3642, 0.8826, 0.365], ["O", 0.1621, 0.212, 0.7332], ["O", 0.9897, 0.8402, 0.7075], ["Ba", 0.8098, 0.4938, 0.8496], ["O", 0.2758, 0.2715, 0.3937], ["Ba", 0.6627, 0.4885, 0.7688], ["O", 0.0985, 0.6411, 0.546], ["O", 0.1287, 0.9569, 0.5379], ["Ba", 0.51, 0.9129, 0.7398], ["Ba", 0.0092, 0.4971, 0.9354], ["O", 0.0044, 0.5514, 0.396], ["O", 0.0839, 0.9185, 0.8895], ["O", 0.3187, 0.1745, 0.6228], ["Ba", 0.089, 0.1524, 0.6052], ["Ba", 0.5152, 0.9672, 0.9268], ["O", 0.4019, 0.195, 0.4678], ["O", 0.1214, 0.6897, 0.4657], ["Ba", 0.2598, 0.2451, 0.953], ["Ba", 0.4704, 0.0337, 0.6461], ["O", 0.8652, 0.3787, 0.3686], ["O", 0.7566, 0.973, 0.5178], ["O", 0.4719, 0.6031, 0.5364], ["Ba", 0.7591, 0.7135, 0.9297], ["Ba", 0.61, 0.1567, 0.4933], ["O", 0.8995, 0.0041, 0.6134], ["O", 0.6607, 0.0881, 0.9781], ["O", 0.8908, 0.8996, 0.3661], ["Ba", 0.8224, 0.6455, 0.6679], ["Ba", 0.6053, 0.7929, 0.5089], ["O", 0.5154, 0.5121, 0.3914], ["O", 0.762, 0.4864, 0.7128], ["O", 0.4727, 0.1179, 0.7091], ["Ba", 0.0087, 0.014, 0.9418], ["O", 0.1192, 0.1332, 0.9924], ["O", 0.0135, 0.6619, 0.6272], ["O", 0.6302, 0.2094, 0.6332], ["O", 0.5008, 0.9268, 0.5839], ["O", 0.5166, 0.0362, 0.3963], ["Ba", 0.913, 0.8357, 0.8526], ["Ba", 0.5238, 0.2765, 0.4113], ["O", 0.7067, 0.8861, 0.8903], ["Ba", 0.2263, 0.9859, 0.8387], ["O", 0.7788, 0.6507, 0.4851], ["Ba", 0.369, 0.2163, 0.7578], ["Ba", 0.9847, 0.2254, 0.4175], ["Ba", 0.9886, 0.8139, 0.5816], ["O", 0.729, 0.6608, 0.8128], ["Ba", 0.3194, 0.3621, 0.5068], ["Ba", 0.9635, 0.3568, 0.7333], ["Ba", 0.8159, 0.3692, 0.615], ["O", 0.3853, 0.8827, 0.8766], ["Ba", 0.5804, 0.8382, 0.8354], ["Ba", 0.8401, 0.9827, 0.6779], ["O", 0.8714, 0.8678, 0.981], ["Ba", 0.3401, 0.0729, 0.5544], ["O", 0.4983, 0.2668, 0.9549], ["Ba", 0.6664, 0.4568, 0.5216], ["Ba", 0.1565, 0.7021, 0.6782], ["O", 0.9358, 0.633, 0.8888], ["Ba", 0.228, 0.3353, 0.6782], ["Ba", 0.4939, 0.5054, 0.9396], ["O", 0.1025, 0.1006, 0.3689], ["O", 0.6561, 0.5482, 0.6251], ["Ba", 0.7427, 0.9755, 0.4159], ["O", 0.1392, 0.5171, 0.7163], ["O", 0.7428, 0.1838, 0.3918], ["O", 0.8243, 0.1583, 0.7215], ["O", 0.8255, 0.3535, 0.7936], ["O", 0.6833, 0.8035, 0.6998], ["O", 0.2521, 0.4863, 0.9526], ["Ba", 0.5097, 0.5974, 0.6857], ["O", 0.9976, 0.2546, 0.9449], ["O", 0.9617, 0.0171, 0.446], ["Ba", 0.4725, 0.7515, 0.411], ["O", 0.0923, 0.6651, 0.9783], ["O", 0.6868, 0.9406, 0.7864], ["O", 0.6642, 0.3614, 0.4637], ["O", 0.5037, 0.2581, 0.5427], ["Ba", 0.3073, 0.0392, 0.4331], ["Ba", 0.2442, 0.7842, 0.9209], ["O", 0.01, 0.9388, 0.7975], ["O", 0.8313, 0.2988, 0.5534], ["Ba", 0.6445, 0.2739, 0.697], ["O", 0.4399, 0.8636, 0.4678], ["O", 0.6466, 0.599, 0.9837], ["O", 0.3379, 0.9983, 0.7834], ["O", 0.2441, 0.6865, 0.388], ["O", 0.689, 0.4656, 0.9068], ["O", 0.3433, 0.5431, 0.636], ["Ba", 0.4908, 0.6838, 0.5958], ["Ba", 0.0033, 0.1969, 0.5161], ["Ba", 0.7164, 0.0725, 0.5778], ["Ba", 0.7594, 0.5313, 0.4228], ["Ba", 0.0478, 0.7783, 0.409], ["Ba", 0.2097, 0.4839, 0.4193], ["O", 0.49, 0.7561, 0.9528], ["O", 0.0879, 0.3473, 0.4695], ["Ba", 0.2859, 0.5793, 0.7576], ["Ba", 0.4697, 0.3484, 0.6031], ["Ba", 0.9901, 0.5402, 0.4978], ["O", 0.3556, 0.7352, 0.7185], ["Ba", 0.1449, 0.4997, 0.5965], ["O", 0.4537, 0.4406, 0.7357], ["O", 0.2693, 0.9813, 0.9561], ["O", 0.181, 0.2744, 0.5515]]}, "definitions": "The barrier for holes is the channel's valence edge less the insulator's, and that for electrons is the insulator's conduction edge less the channel's. By our own rule, the glass's valence edge passes over one filled level for every 20 anions, which in oxides usually puts it 0.2 to 0.7 eV under the highest, and with nitrogen can put it further. Its conduction edge passes over up to as many empty levels that are spread over fewer than ten atoms.", "run_times": ["r²SCAN and HSE06 on the channel's crystal in our DFT code (8 atoms): 15 s on 16 vCPUs (AMD EPYC).", "melt, quench and vibrations of the glass with PET-MAD, 6 runs (88 atoms): 935 to 1,506 s each on 4 vCPUs (AMD EPYC).", "r²SCAN relaxation of the glass in our DFT code, 6 runs (88 atoms): 201 to 2,735 s each on 16 vCPUs (AMD EPYC, Intel Xeon).", "levels of the glass in our DFT code, once with HSE06 and twice with dielectric-dependent PBE0, 6 runs (88 atoms): 299 to 526 s each on 16 vCPUs (AMD EPYC, Intel Xeon).", "melt and quench of the insulator on the channel with PET-MAD, 10 runs (202 atoms): 414 to 1,475 s each on 16 vCPUs (AMD EPYC, Intel Xeon).", "r²SCAN relaxation of the stack in our DFT code, 10 runs (202 atoms): 231 to 744 s each on 16 vCPUs (AMD EPYC, Intel Xeon)."]}